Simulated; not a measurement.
{"formula": "MnGa4", "space_group": "Im-3m", "property": "lattice thermal conductivity", "of": {"temperature_K": 300}, "method": {"name": "the phonons' Boltzmann equation with three-phonon, four-phonon and isotope scattering but none by electrons or spins, and wave-like tunnelling between branches, on forces from r²SCAN", "program": "The DFT code, phono3py 4.13 and FourPhonon 1.3, with our own scripts for the force constants", "known_error": "In our test on six metals, against the lattice's part in published calculations that have the electrons' scattering, three came within 15% and three were about 2 to 4 times too high, and four carbides and nitrides that we checked for their high values were 4 to 9 times too high."}, "notes": ["The conductivity is a mean over directions, for the perfect lattice as it is at 0 K, whether or not that survives to this temperature.", "The force constants were fitted to the forces in 46 randomly displaced supercells, without the long-range forces of Born charges, which need a gap.", "The forces are those of its antiferromagnetic order at 0 K. Heat that the spins carry is left out, and so is their scattering of phonons.", "In r²SCAN the crystal has no gap, or one of under 0.1 eV. Heat that electrons carry, which is most of a good metal's, is left out, and so is their scattering of phonons. In our test, InAs, InSb and black phosphorus, whose calculated gaps are under 0.1 eV, came within 13% of their measured conductivities. Cu, TiC and θ-TaN came within 15% of the lattice's part in published calculations that have that scattering, but W was 4 times as high. Al was about 2 to 3.5 times as high as published even without it.", "The strongest bonds set the cubic forces' share, which says little of a loosely held atom.", "The carriers' medians are weighted by the heat that each mode carries, and that of the free path needn't be the product of the other two. These medians follow whichever modes still carry the heat, so more scattering can raise them.", "Branches are counted from the lowest at each wavevector.", "The phonons' mesh has 2,197 wavevectors, and a listed mode's share of the heat is that of all its equivalent wavevectors together. The modes nearest Γ also stand for the longer waves that the mesh misses, so their shares, and those of the lowest frequencies, depend on the mesh.", "Tunnelling between branches is in the conductivity, and is left out of the shares of the heat and of the medians. Tunnelling isn't calculated again for any figure in grains, with one isotope or without four-phonon scattering.", "The grains' walls are taken to scatter every phonon.", "The heat capacity and the diffusivity too are the vibrations' alone.", "The supercells' electrons are smeared by 0.2 eV, which weakens any anomaly that comes from the Fermi surface.", "Wavevectors q are in the reciprocal axes of the conventional cell.", "The remaining notes are on the crystal's structure and ground state.", "r²SCAN can give a metal moments that are too large, or that the real one lacks, and can choose the wrong order."], "structure": {"cell": {"a": 5.568}, "sites": [["Mn", "2a", 0, 0, 0], ["Ga", "8c", 0.25, 0.25, 0.25]], "relaxed_in": "r²SCAN", "starting_structure": "a calculated one from the Materials Project"}, "values": {"conductivity_W_per_m_K": 8.2, "isotopically_pure_conductivity_W_per_m_K": 8.3, "conductivity_in_100_nm_grains_W_per_m_K": 5.7, "lattice_thermal_diffusivity_mm2_per_s": 3.7, "isochoric_heat_capacity_MJ_per_m3_K": 2.24, "heat_carriers": {"median_free_path_nm": 24, "median_speed_km_per_s": 2.5, "median_lifetime_ps": 11, "percent_of_heat_capacity_that_carries_half_the_heat": 2.1}, "frequency_below_which_heat_is_carried_cm-1": {"50%": 71, "90%": 199}, "percent_of_heat_by_frequency_cm-1": {"0 to 50": 29, "50 to 100": 44, "100 to 150": 10, "150 to 200": 7, "200 to 250": 3, "250 to 300": 1, "300 to 350": 5}, "percent_of_heat_by_branch": {"1": 14, "2": 23, "3": 25, "4": 4, "5": 12, "6": 2, "7 to 15": 20}, "modes_that_carry_the_most_heat": [{"branch": 3, "at": "q = (1/13, 1/13, 0)", "equivalent_wavevectors": 12, "frequency_cm-1": 34, "speed_km_per_s": 5.1, "lifetime_ps": 58, "percent_of_heat": 8.8}, {"branch": 3, "at": "q = (2/13, 1/13, 1/13)", "equivalent_wavevectors": 24, "frequency_cm-1": 58, "speed_km_per_s": 4.6, "lifetime_ps": 25, "percent_of_heat": 4.7}, {"branch": 2, "at": "q = (1/13, 1/13, 0)", "equivalent_wavevectors": 12, "frequency_cm-1": 22, "speed_km_per_s": 3.2, "lifetime_ps": 65, "percent_of_heat": 3.9}, {"branch": 2, "at": "q = (3/13, 1/13, 0)", "equivalent_wavevectors": 24, "frequency_cm-1": 46, "speed_km_per_s": 2.7, "lifetime_ps": 46, "percent_of_heat": 2.6}, {"branch": 2, "at": "q = (2/13, 1/13, 1/13)", "equivalent_wavevectors": 24, "frequency_cm-1": 36, "speed_km_per_s": 3.0, "lifetime_ps": 31, "percent_of_heat": 2.5}, {"branch": 5, "at": "q = (3/13, 2/13, 1/13)", "equivalent_wavevectors": 48, "frequency_cm-1": 83, "speed_km_per_s": 3.7, "lifetime_ps": 12, "percent_of_heat": 2.5}, {"branch": 1, "at": "q = (1/13, 1/13, 0)", "equivalent_wavevectors": 12, "frequency_cm-1": 20, "speed_km_per_s": 3.0, "lifetime_ps": 45, "percent_of_heat": 2.3}, {"branch": 5, "at": "q = (3/13, 1/13, 0)", "equivalent_wavevectors": 24, "frequency_cm-1": 73, "speed_km_per_s": 4.5, "lifetime_ps": 14, "percent_of_heat": 2.2}], "heat_capacity_weighted_anharmonic_linewidth_percent_of_frequency": 1.2, "cubic_forces_at_classical_thermal_displacements_percent_of_harmonic": 15, "four_phonon_percent_of_heat_carrying_phonons_scattering": 11, "tunnelling_percent_of_conductivity": 2}, "ground_state": {"method": "r²SCAN", "program": "dft", "energy_above_hull_meV_per_atom": 0, "magnetic_order": "antiferromagnetic"}, "notes_on_the_results": {"notes": ["The conductivity would be 13% higher without four-phonon scattering, and 1% lower in the relaxation-time approximation.", "Our own correction for the longest sound waves, which phono3py's mesh samples poorly, gives 9% of the conductivity.", "A separate calculation of its harmonic spectrum, by frozen waves, found no imaginary mode at its own wavevectors."]}, "run_times": {"this_property": ["Drawing of randomly displaced supercells: 1 s on 4 vCPUs (AMD EPYC).", "r²SCAN single point, 50 runs (spin-polarised): from 94 s (30 atoms, 48 k-points) to 19 min (50 atoms, 60 k-points) on 16 vCPUs, summing to 3.7 h.", "phono3py and FourPhonon, phonon Boltzmann transport with three-phonon scattering and randomly sampled four-phonon processes, after a fit of force constants to given forces (5 atoms, 2,197 three-phonon q-points): 86 s on 16 vCPUs (AMD EPYC).", "Together these used 60 vCPU-hours."]}}